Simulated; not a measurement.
{"formula": "Ba6Se5", "space_group": "C2/m", "property": "magnetic moments under pressure", "method": {"name": "r²SCAN+rVV10, from cells of slightly less and more volume with the shape and atoms relaxed, at 0 K", "program": "dft", "known_error": "In our tests of r²SCAN on three strongly magnetic metals, the net moment's fall with pressure was within 12% of the measured one in two of them, but three times too small in YFe₂, and in 29 crystals whose d ln m/d ln V was 1 or more, another meta-GGA found no magnetic order in half, and typically differed by a factor of two in the rest."}, "caution": "The crystal's structure or ground state is in some doubt; see the notes after the results.", "values": {"log_moment_slope_with_log_volume": -0.98, "hydrostatic_bulk_modulus_GPa": 32.0}, "structure": {"cell": {"a": 8.062, "b": 13.956, "c": 8.06, "beta": 109.45}, "sites": [["Ba", "4i", 0.2443, 0, 0.7546], ["Ba", "8j", 0.245, 0.1703, 0.2463], ["Se", "2a", 0, 0, 0], ["Se", "4g", 0, 0.3341, 0], ["Se", "4h", 0, 0.1668, 0.5]], "relaxed_in": "r²SCAN+rVV10", "starting_structure": "a calculated one from the Alexandria database"}, "ground_state": {"method": "r²SCAN+rVV10", "program": "dft", "energy_above_hull_meV_per_atom": 34, "magnetic_order": "ferromagnetic", "kind_of_order_is_decided_in_this_method": false}, "notes_on_the_results": {"notes": ["With 2% less and more volume (steps of 0.02 in ln V), and the shape and atoms relaxed, in the same magnetic order, the pressure changes by +0.67 and −0.62 GPa, which is a bulk modulus of 32.0 GPa. Each 1% of volume changes a by 0.34%, b by 0.34% and c by 0.32%, and the angles too.", "The integral of the spin density's size, which is 0.08 μB per atom, changes by +1.93% when squeezed and by −1.98% when stretched, so d ln m/d ln V is −0.98. The net moment changes by +0.020 and −0.020 μB per formula unit.", "The remaining notes are on the crystal's structure and ground state.", "The magnetic order is undecided, since no order with opposed spins was tried. DFT often gives a metal weak moments that the real one lacks, so this one's may not be real."]}, "run_times": {"this_property": ["r²SCAN+rVV10 relaxation in a fixed cell, 7 runs (11 atoms, 6×6×6 k-mesh, spin-polarised): from 35 s to 61 s (both of those: 2 steps) on 16 vCPUs (AMD EPYC), summing to 5.9 min."]}}